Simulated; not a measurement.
{"formula": "Zr9Ni2P4", "space_group": "P4/mbm", "property": "phonon spectrum", "method": {"name": "harmonic phonons by finite displacements in r²SCAN", "program": "The DFT code for the forces and phonopy 4.13 for the interpolation, with our own scripts for the force constants and sums", "known_error": "In our tests on crystals that r²SCAN makes metals without moments, the entropy at 298 K was typically 2% from the measured one and at worst 13% too low (13 crystals), the highest optical frequency at Γ, without any longitudinal shift, typically 4% and at worst 14% (14), and the zone's boundary wasn't tested."}, "notes": ["The force constants are from frozen waves at 7 distinct wavevectors, on a superlattice that is at least 14 Å across.", "The k-mesh stands for a supercell 45 Å across, and not the 48 or more that we aim at in a metal, to keep within our limits on one calculation's memory and time.", "The electrons are smeared by 0.15 eV, which weakens any anomaly that comes from the Fermi surface.", "The sums over the modes are given whether or not the crystal survives to each temperature, and leave out anharmonicity, thermal expansion and the electrons' part.", "The k-points can move a metal's low modes far: in our tests a denser mesh raised one by half in one metal, and made a large imaginary one real in another.", "An instability that the Fermi surface causes between the calculated wavevectors could be missed, as could a weak one to a uniform strain.", "The Debye temperature is that of a Debye spectrum with the same mean frequency, and can lie far from the usual one, which rests on the sound waves.", "The dispersion's lines are in the reciprocal axes of the conventional cell, and run from Γ up to the wave that doubles the primitive cell. A point with * is interpolated, which is least sure for the lowest branches, and can make a real mode imaginary."], "structure": {"cell": {"a": 12.046, "c": 3.692}, "sites": [["Zr", "2a", 0, 0, 0], ["Zr", "4g", 0.0963, 0.5963, 0], ["Zr", "4h", 0.3808, 0.8808, 0.5], ["Zr", "8j", 0.1039, 0.8185, 0.5], ["Ni", "4g", 0.2545, 0.7545, 0], ["P", "8i", 0.0564, 0.2246, 0]], "relaxed_in": "r²SCAN", "starting_structure": "a measured one from the Crystallography Open Database"}, "values": {"has_imaginary_modes": false, "highest_frequency_cm-1": 351, "optical_frequencies_at_gamma_cm-1": [82, 85, 87, 87, 97, 97, 100, 104, 113, 122, 123, 128, 130, 131, 131, 131, 131, 139, 141, 142, 143, 143, 144, 144, 145, 145, 148, 152, 152, 161, 161, 164, 169, 169, 171, 171, 171, 176, 176, 176, 176, 178, 178, 183, 183, 184, 185, 185, 187, 188, 188, 193, 196, 196, 198, 198, 198, 198, 199, 206, 208, 209, 209, 283, 284, 286, 288, 289, 289, 291, 293, 293, 295, 295, 298, 298, 302, 302, 308, 338, 338, 339, 339, 339, 349, 349, 351], "frequencies_at_zone_boundary_cm-1": {"X": [46, 46, 53, 53, 84, 84, 100, 100, 102, 102, 107, 107, 112, 112, 113, 113, 131, 131, 134, 134, 139, 139, 140, 140, 146, 146, 148, 148, 154, 154, 157, 157, 163, 163, 165, 165, 166, 166, 169, 169, 175, 175, 175, 175, 180, 180, 183, 183, 184, 184, 188, 188, 191, 191, 195, 195, 196, 196, 198, 198, 202, 202, 205, 205, 209, 209, 284, 284, 287, 287, 289, 289, 290, 290, 293, 293, 297, 297, 299, 299, 306, 306, 337, 337, 340, 340, 345, 345, 350, 350], "M": [71, 71, 72, 72, 73, 73, 75, 75, 105, 105, 111, 111, 117, 117, 117, 117, 130, 130, 132, 132, 132, 132, 135, 135, 136, 136, 153, 153, 155, 155, 160, 160, 162, 162, 162, 162, 166, 166, 172, 172, 173, 173, 174, 174, 185, 185, 187, 187, 190, 190, 190, 190, 190, 190, 193, 193, 194, 194, 198, 198, 201, 201, 207, 207, 208, 208, 285, 285, 287, 287, 288, 288, 291, 291, 292, 292, 295, 295, 302, 302, 305, 305, 337, 337, 341, 341, 346, 346, 347, 347], "Z": [79, 79, 93, 104, 104, 109, 116, 125, 125, 128, 128, 133, 139, 139, 139, 139, 142, 142, 142, 144, 146, 150, 150, 151, 151, 152, 155, 157, 158, 158, 158, 159, 159, 161, 161, 162, 163, 163, 163, 169, 171, 171, 171, 174, 176, 176, 177, 177, 184, 184, 185, 185, 185, 188, 189, 190, 202, 203, 204, 204, 206, 207, 207, 208, 208, 214, 276, 279, 280, 284, 286, 286, 289, 289, 310, 310, 311, 314, 317, 317, 319, 320, 330, 332, 332, 334, 334, 343, 343, 346], "R": [82, 82, 90, 90, 112, 112, 123, 123, 130, 130, 130, 130, 135, 135, 140, 140, 143, 143, 143, 143, 146, 146, 149, 149, 152, 152, 154, 154, 157, 157, 161, 161, 161, 161, 163, 163, 164, 164, 168, 168, 169, 169, 172, 172, 174, 174, 176, 176, 184, 184, 185, 185, 187, 187, 191, 191, 202, 202, 203, 203, 205, 205, 207, 207, 210, 210, 279, 279, 282, 282, 285, 285, 288, 288, 311, 311, 312, 312, 318, 318, 319, 319, 331, 331, 333, 333, 339, 339, 344, 344], "A": [85, 85, 85, 85, 117, 117, 121, 121, 129, 129, 131, 131, 137, 137, 141, 141, 143, 143, 144, 144, 147, 147, 148, 148, 150, 150, 151, 151, 157, 157, 161, 161, 162, 162, 165, 165, 166, 166, 166, 166, 171, 171, 174, 174, 174, 174, 179, 179, 183, 183, 184, 184, 188, 188, 190, 190, 200, 200, 203, 203, 205, 205, 207, 207, 209, 209, 281, 281, 282, 282, 285, 285, 286, 286, 311, 311, 312, 312, 318, 318, 319, 319, 330, 330, 335, 335, 340, 340, 342, 342]}, "dispersion_cm-1": {"(ζ, 0, 0)": {"ζ = 0": [0, 0, 0, 82, 85, 87, 87, 97, 97, 100, 104, 113, 122, 123, 128, 130, 131, 131, 131, 131, 139, 141, 142, 143, 143, 144, 144, 145, 145, 147, 152, 152, 161, 161, 164, 169, 169, 171, 171, 171, 176, 176, 176, 176, 178, 178, 183, 183, 184, 185, 185, 187, 188, 188, 193, 196, 196, 197, 198, 198, 198, 199, 206, 208, 209, 209, 283, 284, 286, 288, 289, 289, 291, 293, 293, 295, 295, 298, 298, 302, 302, 308, 338, 338, 339, 339, 339, 349, 349, 351], "ζ = 1/4*": [24, 27, 43, 66, 77, 89, 91, 99, 101, 104, 113, 115, 115, 118, 119, 120, 121, 133, 134, 136, 136, 138, 141, 142, 143, 146, 146, 147, 148, 149, 153, 160, 162, 164, 166, 168, 168, 168, 170, 171, 173, 173, 176, 178, 179, 180, 182, 183, 183, 185, 186, 189, 189, 191, 193, 194, 197, 197, 197, 198, 201, 202, 204, 207, 209, 210, 283, 284, 286, 288, 289, 289, 290, 292, 293, 294, 297, 297, 298, 301, 303, 307, 337, 338, 339, 339, 341, 348, 349, 351], "ζ = 1/2": [46, 46, 53, 53, 84, 84, 100, 100, 102, 102, 107, 107, 112, 112, 113, 113, 131, 131, 134, 134, 139, 139, 140, 140, 146, 146, 148, 148, 154, 154, 157, 157, 163, 163, 165, 165, 166, 166, 169, 169, 175, 175, 175, 175, 180, 180, 183, 183, 184, 184, 188, 188, 191, 191, 195, 195, 196, 196, 198, 198, 202, 202, 205, 205, 209, 209, 284, 284, 287, 287, 289, 289, 290, 290, 293, 293, 297, 297, 299, 299, 306, 306, 337, 337, 340, 340, 345, 345, 350, 350]}, "(ζ, ζ, 0)": {"ζ = 0": [0, 0, 0, 82, 85, 87, 87, 97, 97, 100, 104, 113, 122, 123, 128, 130, 131, 131, 131, 131, 139, 141, 142, 143, 143, 144, 144, 145, 145, 147, 152, 152, 161, 161, 164, 169, 169, 171, 171, 171, 176, 176, 176, 176, 178, 178, 183, 183, 184, 185, 185, 187, 188, 188, 193, 196, 196, 197, 198, 198, 198, 199, 206, 208, 209, 209, 283, 284, 286, 288, 289, 289, 291, 293, 293, 295, 295, 298, 298, 302, 302, 308, 338, 338, 339, 339, 339, 349, 349, 351], "ζ = 1/4*": [36, 38, 58, 72, 74, 81, 81, 101, 103, 105, 106, 114, 117, 120, 122, 124, 125, 126, 130, 132, 135, 136, 136, 141, 141, 142, 146, 148, 150, 155, 159, 160, 162, 162, 163, 166, 168, 170, 171, 173, 173, 174, 174, 177, 178, 180, 183, 185, 186, 186, 188, 189, 190, 191, 192, 193, 197, 197, 197, 198, 201, 202, 205, 207, 208, 209, 283, 285, 285, 288, 289, 289, 289, 292, 292, 293, 297, 297, 298, 302, 304, 307, 337, 337, 339, 340, 342, 348, 348, 350], "ζ = 1/2": [71, 71, 72, 72, 73, 73, 75, 75, 105, 105, 111, 111, 117, 117, 117, 117, 130, 130, 132, 132, 132, 132, 135, 135, 136, 136, 153, 153, 155, 155, 160, 160, 162, 162, 162, 162, 166, 166, 172, 172, 173, 173, 174, 174, 185, 185, 187, 187, 190, 190, 190, 190, 190, 190, 193, 193, 194, 194, 198, 198, 201, 201, 207, 207, 208, 208, 285, 285, 287, 287, 288, 288, 291, 291, 292, 292, 295, 295, 302, 302, 305, 305, 337, 337, 341, 341, 346, 346, 347, 347]}, "(0, 0, ζ)": {"ζ = 0": [0, 0, 0, 82, 85, 87, 87, 97, 97, 100, 104, 113, 122, 123, 128, 130, 131, 131, 131, 131, 139, 141, 142, 143, 143, 144, 144, 145, 145, 147, 152, 152, 161, 161, 164, 169, 169, 171, 171, 171, 176, 176, 176, 176, 178, 178, 183, 183, 184, 185, 185, 187, 188, 188, 193, 196, 196, 197, 198, 198, 198, 199, 206, 208, 209, 209, 283, 284, 286, 288, 289, 289, 291, 293, 293, 295, 295, 298, 298, 302, 302, 308, 338, 338, 339, 339, 339, 349, 349, 351], "ζ = 1/4*": [82, 82, 86, 87, 87, 90, 93, 104, 108, 111, 111, 116, 117, 119, 121, 121, 131, 134, 134, 142, 142, 142, 144, 145, 145, 150, 152, 158, 159, 159, 161, 162, 163, 163, 164, 167, 167, 168, 168, 169, 170, 177, 177, 177, 178, 178, 180, 180, 183, 183, 186, 187, 187, 187, 189, 190, 192, 193, 193, 201, 205, 205, 208, 208, 208, 213, 281, 283, 285, 285, 288, 288, 295, 295, 299, 304, 304, 304, 306, 310, 310, 314, 334, 335, 336, 336, 337, 347, 347, 349], "ζ = 1/2": [79, 79, 93, 104, 104, 109, 116, 125, 125, 128, 128, 133, 139, 139, 139, 139, 142, 142, 142, 144, 146, 150, 150, 151, 151, 152, 155, 157, 158, 158, 158, 159, 159, 161, 161, 162, 163, 163, 163, 169, 171, 171, 171, 174, 176, 176, 177, 177, 184, 184, 185, 185, 185, 188, 189, 190, 202, 203, 204, 204, 206, 207, 207, 208, 208, 214, 276, 279, 280, 284, 286, 286, 289, 289, 310, 310, 311, 314, 317, 317, 319, 320, 330, 332, 332, 334, 334, 343, 343, 346]}}, "density_of_states": {"bin_width_cm-1": 20, "percent_of_modes": [0, 0, 1, 2, 5, 6, 9, 14, 17, 13, 8, 0, 0, 0, 11, 7, 5, 4]}, "mean_frequency_cm-1": 197, "mean_frequency_by_element_cm-1": {"Zr": 160, "Ni": 174, "P": 291}, "debye_temperature_of_the_mean_frequency_K": 378, "widest_gap_cm-1": 62, "branch_groups": [{"branches": 66, "range_cm-1": [0, 214], "kinetic_energy_percent": {"Zr": 78, "Ni": 17}}, {"branches": 16, "range_cm-1": [276, 320], "kinetic_energy_percent": {"P": 89, "Zr": 11}}, {"branches": 8, "range_cm-1": [330, 351], "kinetic_energy_percent": {"P": 86}}], "zero_point_energy_meV_per_atom": 36.6, "vibrational_free_energy_meV_per_atom": {"50 K": 36, "100 K": 34, "200 K": 19, "298 K": -7, "600 K": -127, "1000 K": -345}, "vibrational_entropy_J_per_K_mol_atoms": {"50 K": 1.8, "100 K": 8.1, "200 K": 20.4, "298 K": 29.2, "600 K": 45.9, "1000 K": 58.4}, "isochoric_heat_capacity_J_per_K_mol_atoms": {"50 K": 4.9, "100 K": 13.8, "200 K": 20.9, "298 K": 22.9, "600 K": 24.4, "1000 K": 24.8}, "isochoric_specific_heat_at_298_K_J_per_g_K": 0.324, "mean_on_site_force_constant_N_per_m": {"Zr": 150, "Ni": 115, "P": 161}, "rms_displacement_along_one_axis_at_298_K_Å": {"Zr": 0.067, "Ni": 0.078, "P": 0.067}, "rms_displacement_along_one_axis_at_0_K_Å": {"Zr": 0.036, "Ni": 0.043, "P": 0.045}, "rms_displacement_by_axis_at_298_K_Å": {"Zr": {"c": 0.069, "perpendicular to c": 0.066}, "Ni": {"c": 0.091, "perpendicular to c": 0.071}, "P": {"c": 0.067, "perpendicular to c": 0.067}}}, "ground_state": {"method": "r²SCAN", "program": "dft", "energy_above_hull_meV_per_atom": 0, "magnetic_order": "none"}, "notes_on_the_results": {"notes": ["The zone's boundary is listed only where a wave doubles the cell. The softest mode there has 78% of its kinetic energy on Zr, 11% on P and 11% on Ni, and moves the atoms mostly perpendicular to c."]}, "run_times": {"this_property": ["r²SCAN single point, 90 runs: from 41 s (30 atoms, 128 k-points) to 14 min (120 atoms, 32 k-points) on 16 vCPUs, summing to 6.4 h.", "phonopy, phonon spectrum and thermal properties from given force constants (30 atoms): 2 s on 4 vCPUs (Intel Xeon).", "phonopy, phonon density of states from given force constants (30 atoms): 2 s on 4 vCPUs (Intel Xeon).", "phonopy, phonon dispersion from given force constants (30 atoms): 2 s on 4 vCPUs (Intel Xeon).", "Together these used 102 vCPU-hours."]}}